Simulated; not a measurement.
{"formula": "AgInGa2", "space_group": "P2_1/m", "property": "relaxed structure and formation energy", "method": {"name": "r²SCAN", "program": "dft", "known_error": "On alloys and other crystals with few anions or none in our tests, it missed measured formation enthalpies by 0.05 eV per atom and volumes by 1.5% on average. Its competing phases and elements may have used any of our builds. Put on one zero, their energies agreed within 0.13 meV per atom in nine of ten, but about one magnetic run in fifty ended in another state."}, "notes": ["The hull is built from a list of measured and predicted phases of these elements, in the same method. Most of those were relaxed by a learned potential and then loosely by DFT, which in a few left the potential's cell as it was.", "In our tests the cohesive energies of 22 transition metals missed by 0.4 eV per atom on average, and a compound carries its elements' errors in proportion.", "The states at the Fermi level are averaged over about 0.1 eV.", "The formation energy is relative to fcc Ag, tetragonal In and α-Ga.", "Our list of phases has no other structure of this formula, so none was compared."], "values": {"formation_energy_eV_per_atom": 0.076, "energy_above_hull_meV_per_atom": 106, "cohesive_energy_eV_per_atom": 2.66, "band_gap_eV": 0.0, "states_at_fermi_level_per_eV_per_atom": 0.35, "unenhanced_sommerfeld_coefficient_mJ_per_K2_per_mol_of_atoms": 0.82, "density_g_per_cm3": 7.39, "volume_Å3_per_atom": 20.35, "magnetic_order": "none", "dimensions_of_bonding": 3, "is_polar": false, "nearest_neighbours_Å": {"Ga–Ga": 2.62, "Ag–In": 2.67}, "neighbours": {"Ag": "3 In (1 at 2.67 and 2 at 2.82 Å) and 6 Ga (2 at 2.80 and 4 at 2.86 Å)", "In": "3 Ag (1 at 2.67 and 2 at 2.82 Å) and 6 Ga (2 at 3.01, 2 at 3.19 and 2 at 3.20 Å)", "Ga": "3 Ga (1 at 2.62 and 2 at 2.93 Å), 3 Ag (1 at 2.80 and 2 at 2.86 Å) and 3 In (1 at 3.01, 1 at 3.19 and 1 at 3.20 Å)"}, "lowest_mixture_of_other_formulas": [{"formula": "Ga", "share_of_atoms": 0.5}, {"formula": "AgIn2", "space_group": "Fm-3m", "share_of_atoms": 0.3, "formation_energy_eV_per_atom": -0.066, "structure_is_by_analogy": true}, {"formula": "Ag3In", "space_group": "Pmmn", "share_of_atoms": 0.2, "formation_energy_eV_per_atom": -0.054, "structure_is_by_analogy": true}], "energy_above_that_mixture_meV_per_atom": 106}, "structure": {"cell": {"a": 4.215, "b": 8.489, "c": 4.999, "beta": 114.47}, "sites": [["Ag", "2e", 0.195, 0.25, 0.3888], ["In", "2e", 0.8967, 0.25, 0.801], ["Ga", "4f", 0.3564, 0.5293, 0.717]], "relaxed_in": "r²SCAN", "before_relaxation": {"source": "a calculated one from the Alexandria database", "space_group": "P2_1/m", "cell": {"a": 4.072, "b": 8.102, "c": 5.403, "beta": 110.43}, "sites": [["Ag", "2e", 0.2236, 0.25, 0.4368], ["In", "2e", 0.9275, 0.25, 0.8711], ["Ga", "4f", 0.3618, 0.5394, 0.7329]]}}, "notes_on_the_results": {"notes": ["DFT reaches this structure both by itself and after a learned potential has taken the relaxation's first steps. No distortion of lower symmetry was looked for, except any that an order of spins or orbitals brings, so the crystal may be unstable against one.", "The crystal's structure is within 0.1 Å of space group Cmcm.", "The AgIn₂ in the mixture lies 19 meV per atom below a measured form, which is in space group I4/mcm (COD 1509415).", "No moments survive from a start with parallel spins."]}, "run_times": {"relaxation_and_ground_state": ["The learned potential PET-MAD, first guess at the structure, which DFT may not use (8 atoms): 14 s on 4 vCPUs (AMD EPYC).", "r²SCAN single point, 6 runs (8 atoms): from 10 s (60 k-points, spin-polarised) to 20 s (210 k-points, spin-polarised, light settings) on 4 vCPUs (AMD EPYC), summing to 78 s.", "r²SCAN single point, 2 runs (8 atoms): 10 s (560 k-points) and 13 s (550 k-points) on 16 vCPUs (AMD EPYC).", "r²SCAN relaxation, 4 runs (8 atoms): from 23 s (252 k-points, 15 steps) to 61 s (560 k-points, 15 steps) on 16 vCPUs (AMD EPYC), summing to 2.2 min.", "r²SCAN relaxation (8 atoms, 90 k-points, 7 steps): 17 s on 4 vCPUs (AMD EPYC).", "r²SCAN single point with band energies (8 atoms, 280 k-points, bands at 414 k-points): 15 s on 16 vCPUs (AMD EPYC).", "Together these used 52 vCPU-minutes."]}}